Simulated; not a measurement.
{"formula": "TaSi2", "space_group": "P6_422", "property": "relaxed structure and ground state", "method": {"name": "B3LYP", "program": "dft", "in_general": "The crystal is relaxed with density functional theory in a plane-wave PAW code, using B3LYP, a hybrid functional that was fitted to molecules, with a fifth of exact exchange, with spin. DFT starts from a learned potential's guess (PET-MAD or PET-OMat) where that lies near the starting structure, and from the starting structure too where the guess goes far. A few collinear magnetic orders are tried wherever a moment survives, and the relaxation keeps the starting symmetry unless such an order lowers it. All this is at 0 K, for perfectly ordered crystals, without zero-point energy, spin–orbit coupling, a Hubbard U or long-range dispersion forces. Here r²SCAN relaxes each crystal first and searches its magnetic orders. B3LYP then relaxes it again on a coarser k-mesh, and its energy is corrected to the usual mesh by the change that r²SCAN shows between the two. In HSE06, where we tested it, that leaves an error of about 2 meV per atom in an insulator, and up to 20 in a metal. Where both functionals give a crystal no moments and a gap of over 0.15 eV, and r²SCAN shows that the coarser mesh displaces its structure, that is corrected in the same way."}, "notes": ["B3LYP began from r²SCAN's result, and ran on a coarser k-mesh. Its energy is corrected to the usual mesh by the change that r²SCAN shows between the two, which in a metal leaves it uncertain by 5 to 20 meV per atom."], "structure": {"cell": {"a": 4.845, "c": 6.596}, "sites": [["Ta", "3c", 0.5, 0, 0], ["Si", "6i", 0.1581, 0.3162, 0]], "relaxed_in": "B3LYP", "starting_structure": "a measured one from the Crystallography Open Database", "before_relaxation": {"space_group": "P6_422", "cell": {"a": 4.784, "c": 6.57}, "sites": [["Ta", "3c", 0.5, 0, 0], ["Si", "6i", 0.159, 0.318, 0]]}}, "values": {"volume_Å3_per_atom": 14.9, "density_g_per_cm3": 8.81, "formation_energy_eV_per_atom": -0.216, "band_gap_eV": 0.0, "magnetic_order": "none"}, "measured": ["Measured at an unlisted temperature: a = 4.784 Å and c = 6.570 Å (Materials Research Society Symposia Proceedings 646 N4.3.1, 2001; COD 1532207). The relaxed volume is 3.0% larger. In the measured cell, the relaxed fractional coordinates put every atom within 0.01 Å of its measured place."], "notes_on_the_results": {"notes": ["Relaxed TaSi₂: space group P6_422, 9 atoms in the primitive cell, 14.90 Å³ per atom, 8.81 g/cm³", "Neighbours: Ta has 10 Si (4 at 2.63, 4 at 2.76 and 2 at 2.87 Å) and 4 Ta at 3.27 Å. Si has 5 Si (2 at 2.57, 1 at 2.65 and 2 at 2.87 Å) and 5 Ta (2 at 2.63, 2 at 2.76 and 1 at 2.87 Å).", "Formation energy: −0.216 eV per atom, from bcc Ta (space group Im-3m) and Si (space group Fd-3m).", "Magnetism: no moments. No lower state with moments came from a search in r²SCAN, or from a start with high spins in B3LYP.", "r²SCAN had relaxed the crystal to 14.41 Å³ per atom.", "Band gap (B3LYP): none, so it is a metal."]}, "run_times": {"this_calculation": ["r²SCAN single point, 7 runs (9 atoms): from 5 s (108 k-points) to 29 s (384 k-points, spin-polarised, light settings) on 4 vCPUs, summing to 91 s.", "r²SCAN relaxation (9 atoms, 384 k-points, 5 steps): 16 s on 4 vCPUs (Intel Xeon Platinum 8488C).", "B3LYP single point, 3 runs (9 atoms, 108 k-points): from 21 s to 2.5 min (spin-polarised) on 16 vCPUs, summing to 3.6 min.", "B3LYP relaxation (9 atoms, 108 k-points, 5 steps): 88 s on 16 vCPUs (Intel Xeon).", "Together these used 88 vCPU-minutes."]}}